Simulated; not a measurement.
{"formula": "CsUO2(SeO3)Cl", "space_group": "P2_1/c", "property": "relaxed structure and formation energy", "method": {"name": "r²SCAN", "program": "dft", "known_error": "On compounds of Pa to Cm in our tests, with or without rVV10, it missed over 50 measured formation enthalpies by 0.07 to 0.08 eV per atom and 147 volumes by 2.2% on average. Its competing phases and elements may have used any of our builds. Put on one zero, their energies agreed within 0.13 meV per atom in nine of ten, but about one magnetic run in fifty ended in another state."}, "notes": ["The values with spin–orbit coupling rest on a further run, with no atom moved. All the others leave it out. With Pa to Cm we haven't tested the coupling's effect on the formation energy against measurement, and it can differ much between functionals and between programs.", "The hull is built from a list of measured and predicted phases of these elements, in the same method. Most of those were relaxed by a learned potential and then loosely by DFT, which in a few left the potential's cell as it was.", "In our tests the cohesive energies of Th to Cm missed by up to 1 eV per atom.", "A label such as O1 counts that element's sites, in the structure's order.", "Our list of phases has no other structure of this formula, so none was compared.", "Uranium has no stable isotope, so this crystal is radioactive.", "Where empty 5f levels set the gap, that in r²SCAN can be far narrower than a hybrid functional's, and we haven't tested it against measurement.", "With spin–orbit coupling a gap in r²SCAN is usually too narrow, so it needn't be nearer the real one than the gap without."], "caution": "Some of these results are doubtful; see the notes after them.", "structure": {"cell": {"a": 6.58, "b": 11.068, "c": 12.471, "beta": 119.07}, "sites": [["Cs", "4e", 0.0838, 0.003, 0.3147], ["U", "4e", 0.4105, 0.1659, 0.0537], ["Se", "4e", 0.1889, 0.6634, 0.5326], ["Cl", "4e", 0.3633, 0.1069, 0.617], ["O", "4e", 0.0887, 0.1327, 0.0787], ["O", "4e", 0.211, 0.1989, 0.8959], ["O", "4e", 0.2817, 0.7337, 0.966], ["O", "4e", 0.3354, 0.5453, 0.5096], ["O", "4e", 0.3945, 0.6331, 0.2892]], "relaxed_in": "r²SCAN", "before_relaxation": {"source": "a measured one from the Crystallography Open Database", "space_group": "P2_1/c", "cell": {"a": 6.548, "b": 11.052, "c": 12.168, "beta": 118.97}, "sites": [["Cs", "4e", 0.0898, 0.0019, 0.3186], ["U", "4e", 0.4135, 0.164, 0.0555], ["Se", "4e", 0.1857, 0.6628, 0.5316], ["Cl", "4e", 0.367, 0.1098, 0.6222], ["O", "4e", 0.0899, 0.1314, 0.0816], ["O", "4e", 0.2155, 0.1983, 0.8958], ["O", "4e", 0.2787, 0.7353, 0.9643], ["O", "4e", 0.3355, 0.5463, 0.5094], ["O", "4e", 0.3925, 0.631, 0.2853]]}}, "values": {"formation_energy_eV_per_atom": -2.244, "energy_above_hull_meV_per_atom": 0, "cohesive_energy_eV_per_atom": 4.93, "band_gap_eV": 2.45, "gap_is_direct": true, "least_direct_gap_eV": 2.45, "density_g_per_cm3": 4.73, "volume_Å3_per_atom": 22.05, "magnetic_order": "none", "formation_energy_with_spin_orbit_eV_per_atom": -2.254, "band_gap_with_spin_orbit_eV": 2.18, "least_direct_gap_with_spin_orbit_eV": 2.2, "dimensions_of_bonding": 3, "is_polar": false, "nearest_neighbours_Å": {"Se–O": 1.69, "U–O": 1.78, "U–Cl": 2.7, "Cs–O": 3.11}, "neighbours": {"Cs": "6 O at 3.11 to 3.65 Å and 3 Cl (1 at 3.49, 1 at 3.53 and 1 at 3.65 Å) [1 more O at 4.28 Å]", "U": "6 O (2 at 1.78 to 1.79 and 4 at 2.32 to 2.55 Å, the nearest two 179° apart) and 1 Cl at 2.70 Å [distorted UO₆Cl pentagonal bipyramid]", "Se": "3 O (1 at 1.69, 1 at 1.71 and 1 at 1.73 Å) [SeO₃ trigonal pyramid]", "Cl": "1 U at 2.70 Å and 3 Cs (1 at 3.49, 1 at 3.53 and 1 at 3.65 Å)", "O1 and O3": "1 Se at 1.69 to 1.71 Å, 1 U at 2.32 to 2.43 Å and 1 Cs at 3.12 to 3.29 Å", "O2": "1 U at 1.79 Å and 2 Cs at 3.27 and 3.43 Å", "O4": "1 Se at 1.73 Å and 2 U at 2.40 and 2.55 Å", "O5": "1 U at 1.78 Å and 1 Cs at 3.11 Å"}, "lowest_mixture_of_other_formulas": [{"formula": "Cs2U3O8(SeO3)2", "space_group": "P-1", "share_of_atoms": 0.389, "formation_energy_eV_per_atom": -2.51, "structure_is_by_analogy": true}, {"formula": "USe2O7", "space_group": "P-1", "share_of_atoms": 0.37, "formation_energy_eV_per_atom": -1.773, "structure_is_from": "the Materials Project"}, {"formula": "Cs2UO2Cl4", "space_group": "C2/m", "share_of_atoms": 0.167, "formation_energy_eV_per_atom": -2.553, "structure_is_from": "the Materials Project"}, {"formula": "CsCl", "space_group": "Pm-3m", "share_of_atoms": 0.074, "formation_energy_eV_per_atom": -2.248, "structure_is_from": "the Materials Project"}], "energy_above_that_mixture_meV_per_atom": -19}, "measured": ["Measured at an unlisted temperature: a = 6.548 Å, b = 11.052 Å, c = 12.168 Å and β = 118.97° (Babo and Albrecht-Schmitt, Journal of Solid State Chemistry, 2013; COD 1562529). The relaxed volume is 3.0% larger. In the measured cell, the relaxed fractional coordinates put every atom within 0.07 Å of its measured place.", "Measured: volume 21.40 Å³/atom (296 K, diffraction)."], "notes_on_the_results": {"notes": ["DFT reaches this structure both by itself and after a learned potential has taken the relaxation's first steps. No distortion of lower symmetry was looked for, except any that an order of spins or orbitals brings, so the crystal may be unstable against one.", "Through its 1 Cl and 6 O, U shares edges with 1 U and 1 Se, and corners with 2 Se. Through its 3 O, Se shares an edge with 1 U, and corners with 2 U. That count leaves out Cs.", "The formation energy is relative to bcc Cs, α-U, trigonal Se, Cl₂ molecules and O₂ molecules.", "The relaxed crystal is itself among the listed phases, and the Materials Project or the COD lists a sample in its space group.", "No moments survive from a start with parallel spins.", "The band gap is direct, at Γ. The conduction bands are as low at the zone-boundary point k = (0, 0.5, 0.5), to within 0.01 eV. Here k is in the reciprocal axes of the conventional cell.", "Its band edges weren't searched for again with spin–orbit coupling, so its gap with that may be too wide."]}, "run_times": {"relaxation_and_ground_state": ["The learned potential PET-OMat, first guess at the structure, which DFT may not use (36 atoms): 16 s on 4 vCPUs (AMD EPYC).", "r²SCAN single point, 3 runs (36 atoms): from 19 s (12 k-points, spin-polarised) to 25 s (54 k-points) on 16 vCPUs (AMD EPYC), summing to 67 s.", "r²SCAN single point (36 atoms, 12 k-points): 31 s on 4 vCPUs (AMD EPYC).", "r²SCAN relaxation, 2 runs (36 atoms, 12 k-points): 79 s (6 steps) and 2.3 min (11 steps) on 16 vCPUs.", "r²SCAN single point with band energies, 2 runs (36 atoms, 12 k-points): 23 s (bands at 26 k-points) and 51 s (bands at 60 k-points) on 16 vCPUs (AMD EPYC).", "r²SCAN+SOC single point with band energies (36 atoms, 12 k-points, bands at 14 k-points): 47 s on 16 vCPUs (AMD EPYC).", "Together these used 1.8 vCPU-hours."]}}